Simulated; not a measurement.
{"material": "amorphous Si₃₈C₃₂N₃₀ at 2.370 g/cm³", "family": "covalent amorphous films", "design": {"base": "Si", "second": "N", "second_percent": 30, "third": "C", "third_percent": 32, "fourth": null, "fourth_percent": 0, "packing": 81}, "nominal_atomic_percent": {"C": 32.0, "N": 30.0, "Si": 38.0}, "method": "One cell of this glass, which learned potentials quenched from the melt and DFT then relaxed. One cell's values scatter about the glass's. Springs hindered gas molecules from forming while it was hot, and where there is Si they also hinder any O from bonding to C or H. The density is an input. So fast a quench leaves far more dangling bonds than a real film has, and the composition may really crystallise or unmix. VASP then calculated the cells in r²SCAN+rVV10 at one k-point, without spin. A cell counts as relaxed if no force is over 0.15 eV/Å. A learned potential proposes how the ions follow a strain or a field, and directions in which it slides are pinned. That can leave one cell's modulus a fifth too high. The moduli are Voigt's averages, an upper bound. Neighbours are counted within 0.4 Å of the sum of their covalent radii but not across four-membered rings, and their means are over the atoms other than hydrogen. The mean bond length averages each kind of bond's median, and leaves out bonds to hydrogen. The formation energy is from the elements' crystals and molecules, whose runs had their own cutoff and k-meshes, with no correction. The electrons' responses are plain r²SCAN's. The spectrum is of independent electrons on a finer mesh, with the empty bands raised by HSE06's shift. The index is at 633 nm, from ε∞ in a finite field, with that spectrum's dispersion. A defect's absorption can pull a cell's index below √ε∞.", "check_against_measurements": {"summary": "Against measurements on deposited films, at their measured densities, this method's mean error, and its root-mean-square error in a change, were: Young's modulus 15% high and 31% (9 cases, and 4 with no value); index 31% high and 76% (10 cases, and 7 with no value); dielectric constant κ 4% low and 23% (13 cases, and 1 with no value). Over amorphous materials of all sorts, they were 1% high and 2% for 50 bond lengths, and 1% high and 13% for 53 coordination numbers. The index did no better than predicting no change. No formation energy or thermal conductivity was compared.", "properties": {"Young's modulus": {"bar": "missed, with an error in a change of 31%, against a bar of 22% and 143% for predicting no change", "least_change_taken_as_resolved": "37%"}, "dielectric constant κ": {"bar": "missed, with an error in a change of 23%, against a bar of 15% and 40% for predicting no change", "least_change_taken_as_resolved": "27%"}, "mean bond length": {"bar": "missed, with an error in a change of 2.7% among films, against a bar of 2% and 22% for predicting no change", "least_change_taken_as_resolved": "4%"}, "mean coordination number": {"bar": "missed, with an error in a change of 13% (15% among films), against a bar of 10% and 69% for predicting no change", "least_change_taken_as_resolved": "17%"}}, "failed": {"refractive index": "an error in a change of 76%, against a bar of 3.5% and 18% for predicting no change"}}, "atoms_in_the_cell": {"C": 32, "N": 30, "Si": 38}, "density_g_per_cm3": 2.37, "youngs_modulus_gpa": 163.383, "mean_coordination": 3.3, "mean_bond_length_angstrom": 1.767, "formation_energy_ev_per_atom": -0.199, "pressure_gpa": -2.493, "bulk_modulus_gpa": 115.732, "shear_modulus_gpa": 64.593, "hse06_gap_between_levels_at_gamma_ev": 0.329, "failures": ["It gave no response to a field. Its gap in r²SCAN is under 0.25 eV, which is too narrow for a finite field."], "structure_from_the_learned_potential": {"cubic_cell_side_angstrom": 10.946, "positions_angstrom": {"C": [[2.831, 7.458, 3.761], [7.631, 4.438, 7.819], [8.49, 6.87, 9.746], [8.664, 4.466, 6.911], [0.691, 0.596, 5.756], [9.464, 6.095, 9.352], [8.002, 2.461, 2.851], [10.301, 2.754, 5.19], [3.183, 4.722, 9.03], [6.866, 4.253, 8.778], [4.118, 9.103, 8.317], [6.182, 9.865, 8.839], [0.691, 4.742, 7.92], [5.319, 8.85, 9.032], [5.829, 4.884, 1.477], [8.238, 1.561, 6.729], [7.627, 7.555, 10.47], [5.449, 2.222, 6.532], [2.816, 8.633, 2.914], [8.054, 8.882, 5.052], [4.74, 2.805, 7.501], [0.006, 1.65, 5.454], [6.757, 0.053, 8.728], [2.829, 3.985, 1.978], [1.604, 10.725, 2.288], [7.43, 2.76, 4.102], [0.751, 2.6, 2.773], [4.251, 4.546, 9.838], [2.003, 9.756, 3.245], [1.857, 3.15, 2.333], [4.831, 5.61, 5.084], [7.145, 5.191, 1.624]], "N": [[5.322, 4.565, 4.954], [6.584, 9.881, 3.234], [10.744, 6.793, 6.744], [2.942, 1.299, 10.865], [1.194, 4.969, 4.617], [5.868, 10.535, 6.104], [4.824, 8.438, 5.49], [9.93, 1.165, 1.082], [9.363, 10.709, 2.984], [5.321, 8.625, 1.022], [2.974, 10.573, 6.144], [2.617, 6.532, 6.423], [1.999, 2.113, 7.956], [0.48, 2.323, 9.947], [8.659, 1.843, 9.76], [10.812, 7.359, 3.895], [9.703, 6.515, 1.181], [4.501, 0.199, 1.472], [0.916, 8.803, 6.009], [8.279, 7.703, 2.731], [8.83, 8.381, 5.904], [3.351, 6.603, 0.855], [2.759, 9.311, 0.038], [9.601, 3.896, 0.586], [5.776, 2.032, 10.374], [1.65, 7.594, 8.813], [7.242, 0.167, 0.864], [1.024, 5.491, 10.858], [1.737, 10.684, 8.778], [9.636, 4.876, 3.286]], "Si": [[9.685, 6.604, 2.891], [3.561, 8.27, 1.208], [10.942, 3.892, 3.943], [1.637, 10.068, 5.1], [5.615, 2.849, 4.513], [4.757, 5.814, 0.189], [2.028, 5.609, 1.38], [1.834, 1.309, 9.608], [1.34, 7.522, 7.102], [9.092, 2.196, 8.116], [7.183, 1.017, 10.243], [6.212, 9.362, 4.895], [5.465, 3.288, 9.217], [8.009, 6.896, 1.195], [3.76, 7.133, 5.219], [5.894, 10.168, 1.66], [0.05, 0.773, 2.39], [4.544, 1.721, 0.612], [10.458, 7.901, 5.508], [8.301, 9.362, 3.29], [6.663, 0.834, 6.967], [10.246, 5.425, 0.013], [8.62, 4.039, 2.091], [8.553, 3.001, 5.668], [1.786, 4.978, 6.254], [5.834, 7.799, 10.495], [8.458, 0.859, 1.961], [3.074, 3.558, 7.518], [1.669, 5.808, 9.27], [4.668, 3.466, 2.161], [4.393, 9.726, 6.606], [10.001, 5.544, 7.639], [2.853, 10.82, 0.92], [0.363, 2.976, 8.32], [1.367, 6.411, 3.576], [1.889, 0.475, 7.181], [9.956, 2.356, 10.845], [2.503, 9.112, 9.275]]}}, "structure_relaxed_by_dft": {"cubic_cell_side_angstrom": 10.946, "positions_angstrom": {"C": [[2.87, 7.47, 3.791], [7.637, 4.425, 7.871], [8.495, 6.887, 9.761], [8.729, 4.383, 7.024], [0.696, 0.61, 5.753], [9.471, 6.117, 9.357], [7.977, 2.455, 2.858], [10.33, 2.791, 5.218], [3.182, 4.736, 9.067], [6.8, 4.276, 8.764], [4.134, 9.175, 8.357], [6.309, 9.828, 8.761], [0.717, 4.752, 7.944], [5.346, 8.896, 9.012], [5.805, 4.894, 1.52], [8.252, 1.588, 6.657], [7.633, 7.597, 10.466], [5.411, 2.187, 6.545], [2.794, 8.632, 2.893], [8.052, 8.879, 5.048], [4.734, 2.807, 7.53], [0.003, 1.669, 5.479], [6.843, 0.037, 8.667], [2.802, 3.96, 1.967], [1.563, 10.746, 2.272], [7.379, 2.723, 4.086], [0.715, 2.584, 2.772], [4.235, 4.519, 9.891], [1.989, 9.753, 3.226], [1.806, 3.147, 2.315], [4.889, 5.559, 5.169], [7.141, 5.194, 1.627]], "N": [[5.381, 4.512, 4.991], [6.578, 9.877, 3.225], [10.778, 6.774, 6.718], [2.951, 1.297, 10.861], [1.248, 4.98, 4.623], [5.856, 10.571, 6.058], [4.846, 8.428, 5.55], [9.864, 1.164, 1.047], [9.336, 10.729, 2.955], [5.306, 8.596, 1.017], [2.969, 10.586, 6.136], [2.65, 6.534, 6.445], [1.999, 2.133, 7.96], [0.46, 2.321, 9.953], [8.627, 1.906, 9.708], [10.85, 7.346, 3.889], [9.704, 6.5, 1.188], [4.491, 0.194, 1.48], [0.915, 8.817, 6.019], [8.291, 7.706, 2.716], [8.836, 8.35, 5.897], [3.33, 6.591, 0.823], [2.758, 9.316, 0.037], [9.588, 3.885, 0.599], [5.757, 1.995, 10.368], [1.664, 7.609, 8.803], [7.216, 0.111, 0.809], [0.995, 5.483, 10.845], [1.765, 10.703, 8.777], [9.667, 4.883, 3.316]], "Si": [[9.705, 6.612, 2.897], [3.534, 8.252, 1.205], [0.053, 3.908, 3.966], [1.632, 10.064, 5.081], [5.542, 2.73, 4.588], [4.753, 5.798, 0.21], [2.011, 5.583, 1.351], [1.832, 1.331, 9.618], [1.358, 7.532, 7.088], [9.054, 2.322, 8.048], [7.177, 1.014, 10.206], [6.221, 9.346, 4.908], [5.437, 3.276, 9.237], [8.01, 6.887, 1.19], [3.782, 7.126, 5.238], [5.876, 10.148, 1.648], [10.931, 0.744, 2.34], [4.53, 1.718, 0.628], [10.465, 7.905, 5.504], [8.302, 9.357, 3.296], [6.694, 0.859, 6.904], [10.225, 5.409, 0.013], [8.668, 4.057, 2.121], [8.553, 3.067, 5.627], [1.807, 4.995, 6.27], [5.819, 7.784, 10.496], [8.391, 0.823, 1.904], [3.088, 3.579, 7.54], [1.677, 5.821, 9.276], [4.64, 3.469, 2.201], [4.399, 9.768, 6.595], [10.041, 5.575, 7.666], [2.831, 10.822, 0.937], [0.359, 2.986, 8.331], [1.425, 6.416, 3.563], [1.887, 0.492, 7.179], [9.917, 2.353, 10.818], [2.482, 9.119, 9.289]]}}, "run_times": ["melt and quenches on learned NEPs in LAMMPS, and an anneal on PET-MAD-S 1.6, 6 runs (100 atoms): 4,368 to 4,687 s each on 4 vCPUs (AMD EPYC).", "r²SCAN+rVV10 relaxation in VASP, 6 runs (100 atoms): 559 to 1,169 s each on 16 vCPUs (AMD EPYC).", "r²SCAN response to a field in VASP, with no result, 2 runs: 50 to 104 s each on 16 vCPUs (AMD EPYC, Intel Xeon).", "r²SCAN+rVV10 elastic constants in VASP, 6 runs (100 atoms): 763 to 1,406 s each on 16 vCPUs (AMD EPYC, Intel Xeon).", "HSE06 levels in VASP, 4 runs (100 atoms): 102 to 813 s each on 16 vCPUs (AMD EPYC).", "r²SCAN optical spectrum in VASP, 4 runs (100 atoms): 353 to 846 s each on 16 vCPUs (AMD EPYC, Intel Xeon).", "r²SCAN response to a field in VASP, 2 runs (100 atoms): 1,037 to 2,872 s each on 16 vCPUs (AMD EPYC, Intel Xeon).", "a step, with no result, 2 runs: 5,781 to 14,867 s each on 16 vCPUs (AMD EPYC, Intel Xeon).", "r²SCAN+rVV10 force constants in VASP, 2 runs (100 atoms): 518 to 855 s each on 16 vCPUs (AMD EPYC, Intel Xeon)."]}